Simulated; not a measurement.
{"formula": "K3LiZr3S8", "space_group": "R-3m", "property": "electric field gradients and quadrupole couplings", "method": {"name": "r²SCAN", "program": "dft", "known_error": "In our tests on 74 crystals, 83 quadrupole couplings of various elements lay typically 10% from the measured ones, and within 25% four times in five, though small ones can be far off."}, "notes": ["The gradients are for atoms at rest. Vzz is the tensor's principal value of largest size. A coupling is the size of eQVzz/h, for the isotope's tabulated quadrupole moment Q (Stone, IAEA, INDC(NDS)-0833, 2021). A site's number counts its element's sites in the structure's order.", "The remaining notes are on the crystal's structure and ground state.", "The gap in r²SCAN is typically 20 to 30% too narrow, by our tests."], "values": {"sites": {"K": {"Vzz_1e21_V_per_m2": -2.25, "asymmetry": 0.76, "isotope": "39K", "quadrupole_coupling_size_MHz": 3.28, "highest_NQR_line_MHz": 1.79}, "Li": {"Vzz_1e21_V_per_m2": 0.011, "asymmetry": 0.0, "Vzz_axis": "along c", "isotope": "7Li", "quadrupole_coupling_size_MHz": 0.01, "highest_NQR_line_MHz": 0.005}, "Zr": {"Vzz_1e21_V_per_m2": 7.61, "asymmetry": 0.05, "isotope": "91Zr", "quadrupole_coupling_size_MHz": 32.4, "highest_NQR_line_MHz": 9.71}, "S1": {"Vzz_1e21_V_per_m2": -0.86, "asymmetry": 0.0, "isotope": "33S", "quadrupole_coupling_size_MHz": 1.45, "highest_NQR_line_MHz": 0.725}, "S2": {"Vzz_1e21_V_per_m2": -3.41, "asymmetry": 0.08, "isotope": "33S", "quadrupole_coupling_size_MHz": 5.72, "highest_NQR_line_MHz": 2.86}}}, "structure": {"cell": {"a": 7.566, "c": 22.065}, "sites": [["K", "9d", 0.5, 0, 0.5], ["Li", "3a", 0, 0, 0], ["Zr", "9e", 0.5, 0, 0], ["S", "6c", 0, 0, 0.2669], ["S", "18h", 0.1598, 0.8402, 0.6034]], "relaxed_in": "r²SCAN", "starting_structure": "a calculated one from the Alexandria database"}, "ground_state": {"method": "r²SCAN", "program": "dft", "energy_above_hull_meV_per_atom": 28, "magnetic_order": "none"}, "run_times": {"this_property": ["r²SCAN single point with electric field gradients (15 atoms, 100 k-points): 22 s on 4 vCPUs (Intel Xeon)."]}}